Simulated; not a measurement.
{"material": "amorphous La₂O₃", "defect": "interstitial C", "method": "These results are calculated by density functional theory, in the hybrid HSE06 unless a key names another functional. The film is modelled by 6 periodic cells, with no surface, which were chosen from 9 for a low energy and a wide gap. First the learned potential PET-MAD-S 1.6 quenched them from the melt at about 400 K/ps, with springs to keep hot anions from pairing. r²SCAN then aged each by keeping whichever of over 100 local disturbances lowered it, and r²SCAN+rVV10 relaxed it to zero stress. Plain r²SCAN then relaxed its atoms once more. Each site is a random hollow of a cell. The film only relaxes about the defect, and isn't melted or annealed with it, so an impurity that was there during growth may be bonded otherwise. The search can move the defect by a bond or more, and to another place at each charge. Our plane-wave PAW DFT code relaxed each charge at fixed volume and spin, first in r²SCAN (500 eV) from distorted starts and from the neighbouring charges' structures, and then in HSE06 (450 eV) from the best of those, at Γ. Spin–orbit coupling and zero-point motion are left out. Charged cells have Kumagai and Oba's correction, and vertical levels that of Gake et al., both in our own code, with the film's dielectric constants from perturbation theory in r²SCAN, at Γ in one to three of its cells.", "known_error": "In our tests, mostly on vacancies, H and main-group guests in oxides and nitrides, a site's thermodynamic level in HSE06 moved by 0.05 eV in VASP at the same structures (root mean square), by 0.2 in a cell four times as large, and by 0.2 with 60% more starts, which moved a mean of six sites by 0.1. Most hardly moved, and a few by 1 eV or more. Those starts moved HSE06's vertical levels by 0.4 eV, and formation energies in both HSE06 and r²SCAN by 0.2, apart from two sites in Si₃N₄. Where we compared them, HSE06's gaps of such cells lay from about 1.5 eV under measured ones (SiO₂ and AlN) to about 1 over (Nb₂O₅), so whether a level near an edge is in a real film's gap isn't settled.", "check_against_measurements": "In HSE06, eleven vertical levels in amorphous oxides were 0.9 eV from measured absorption, photoemission and detrapping energies (root mean square), which misses our bar of 0.6, though an absorption also has the attraction that these leave out. The error in a change was 1.2 eV, against 2.1 for predicting none. HSE06's thermodynamic levels in two silicate glasses failed against redox potentials in melts: under 80% of pairs were in order, and changes were worse than predicting none. A melt compensates each charge and these cells don't, and the errors follow the defect's charge, by about 1 eV for each unit.", "warnings": [], "definitions": "A level is the Fermi level at which two relaxed charges are equal in energy, whatever barrier lies between them. A vertical level keeps the atoms of its first charge, and has no attraction between electron and hole. Each method's edges are its own highest filled and lowest empty levels of the same cell with nothing added. They can be tail states, and they and the film's own traps can lie on the miscoordinated atoms that a fast quench leaves. U is the level at which a charge gains an electron less that at which it loses one. It is given only at sites where every carrier is on or beside the defect, and the spin on the C changes in both steps with no bond between anions made or broken, so its mean needn't be the difference of the mean levels. A carrier counts as spread if under about half of it lies in a sphere of 15 atoms' volume. So small a cell can't hold a shallow, hydrogen-like state. A state with no unpaired electron is spin-restricted. Each method has its own state of each charge, which is the lowest that it found, except that one with a spread carrier has to be 0.7 eV lower to count, and one with a carrier trapped elsewhere 0.5 eV. Charges that weren't tried can be lower, as the film itself can trap further carriers. A bond is any contact within 0.45 Å of the covalent radii's sum that no third atom bridges at over 80°. Formation energies have the Fermi level at the method's own valence edge, and exchange atoms with graphite. They leave out what the glass itself gained, where undoing the defect shows a gain. If the C held all the change, its formal valence would be the charge. An atom's spin or share is that in its Voronoi cell.", "charges_tried": ["+4", "+3", "+2", "+1", "0", "−1", "−2", "−3", "−4"], "site": "4 of 6", "caution": "Some of these results are doubtful; see the notes after them.", "place_angstrom": [9.09, 7.09, 3.44], "the_host_cells_atoms_by_number_of_bonds_in_r2scan": {"La": {"5": 1, "6": 29, "7": 12}, "O": {"3": 2, "4": 48, "5": 13}}, "structure_before_relaxing_made_from_the_r2scan_host": {"lattice_angstrom": [[11.757, 0.444, 0.135], [0.454, 12.668, -0.64], [0.139, -0.635, 12.331]], "positions_angstrom": {"La1": [8.71, 5.43, 1.19], "La2": [9.55, 11.95, 7.87], "La3": [7.86, 2.36, 2.75], "La4": [1.95, 3.36, 6.98], "La5": [11.93, 8.4, 2.04], "La6": [4.25, 1.99, 0.21], "La7": [7.84, 1.66, 11.31], "La8": [10.74, 0.7, 5.07], "La9": [5.92, 7.7, 11.26], "La10": [7.96, 8.59, 8.49], "La11": [1.58, 0.22, 9.69], "La12": [5.89, 8.88, 5.01], "La13": [4.77, 3.44, 4.09], "La14": [8.48, 4.96, 9.33], "La15": [11.64, 6.86, 7.69], "La16": [9.58, 9.23, 5.08], "La17": [0.75, 4.05, 10.49], "La18": [1.77, 1.39, 3.23], "La19": [6.97, 2.6, 7.31], "La20": [8.02, 5.66, 5.15], "La21": [7.64, 12.29, 4.85], "La22": [10.27, 7.35, 11.23], "La23": [2.16, 4.77, 1.53], "La24": [5.25, -0.96, 9.1], "La25": [11.74, 10.65, 10.45], "La26": [5.3, 6.48, 2.18], "La27": [1.14, 10.42, 6.13], "La28": [3.4, 10.69, 11.77], "La29": [4.45, 4.34, 10.56], "La30": [5.99, 12.09, 1.92], "La31": [3.02, 10.23, 2.89], "La32": [3.41, 8.79, 8.27], "La33": [8.03, 10.83, 11.3], "La34": [2.44, 7.03, 4.78], "La35": [10.4, 11.67, 1.53], "La36": [8.1, 8.89, 1.88], "La37": [10.56, 2.59, 7.92], "La38": [-0.41, 4.47, 4.18], "La39": [3.42, 0.09, 6.18], "La40": [2.16, 7.85, -0.99], "La41": [11.33, 1.46, 12.9], "La42": [5.42, 6.02, 7.64], "O43": [1.22, 5.28, 5.9], "O44": [2.26, 9.37, 10.19], "O45": [12.27, 3.6, 2.28], "O46": [11.42, 0.79, 2.72], "O47": [8.13, 8.54, 11.21], "O48": [9.83, 7.42, 1.35], "O49": [8.14, 11.16, 1.25], "O50": [3.04, 2.19, 5.17], "O51": [7.15, 7.37, 3.6], "O52": [9.23, 4.46, 3.45], "O53": [9.61, 6.99, 8.87], "O54": [2.68, 3.68, -0.59], "O55": [0.21, 11.49, 8.22], "O56": [11.57, 2.82, 5.55], "O57": [4.14, 5.89, 12.44], "O58": [7.67, 10.12, 3.98], "O59": [8.8, 4.18, 7.06], "O60": [11.78, 2.26, 10.63], "O61": [3.45, 11.12, 7.32], "O62": [9.78, 4.99, 11.3], "O63": [6.14, 4.03, 8.84], "O64": [3.19, -0.22, 2.12], "O65": [0.87, 6.11, 3.08], "O66": [4.05, 6.95, 9.64], "O67": [11.14, 9.86, 0.01], "O68": [1.39, 9.01, 4.0], "O69": [4.2, 7.62, 6.37], "O70": [7.09, 7.39, 6.56], "O71": [13.69, 14.31, 7.12], "O72": [5.5, 10.52, 0.1], "O73": [5.76, 9.51, 9.17], "O74": [6.49, 4.34, 2.66], "O75": [6.12, 1.35, 4.09], "O76": [7.22, -0.28, 10.12], "O77": [0.99, 5.61, 12.44], "O78": [6.4, 1.03, 0.96], "O79": [5.87, 2.76, 11.55], "O80": [8.88, 1.02, 6.71], "O81": [3.78, -0.25, 10.81], "O82": [12.29, 7.08, 9.96], "O83": [5.61, 0.5, 7.2], "O84": [6.84, 6.63, 9.42], "O85": [1.34, 8.31, 6.98], "O86": [6.98, 7.05, 0.62], "O87": [3.42, 2.74, 2.22], "O88": [8.81, 0.43, 3.86], "O89": [9.71, -0.54, 12.38], "O90": [10.12, 6.95, 5.48], "O91": [10.69, 11.2, 5.74], "O92": [6.01, 4.39, 5.95], "O93": [0.95, -0.69, 11.87], "O94": [3.63, 5.39, 3.43], "O95": [8.66, 2.35, 9.26], "O96": [4.29, 8.31, 3.43], "O97": [7.96, 10.53, 6.83], "O98": [9.0, 3.03, 0.78], "O99": [5.02, 11.23, 4.12], "O100": [2.27, 9.46, 0.83], "O101": [10.22, 9.7, 2.94], "O102": [9.67, 10.15, 9.38], "O103": [11.62, 4.51, 8.41], "O104": [2.73, 4.11, 9.02], "O105": [1.92, 11.98, 4.32], "C106": [9.09, 7.09, 3.44]}}, "gap_in_hse06_ev": 4.81, "gap_in_r2scan_ev": 3.78, "levels": [{"charges": "+4/+3", "above_valence_edge_in_hse06_ev": 3.73, "below_conduction_edge_in_hse06_ev": 1.08, "above_valence_edge_in_r2scan_ev": 2.92}, {"charges": "+3/+2", "above_valence_edge_in_hse06_ev": 1.58, "below_conduction_edge_in_hse06_ev": 3.23, "above_valence_edge_in_r2scan_ev": 0.81}, {"charges": "+2/+1", "above_valence_edge_in_hse06_ev": 3.31, "below_conduction_edge_in_hse06_ev": 1.51, "above_valence_edge_in_r2scan_ev": 2.41}, {"charges": "+1/0", "above_valence_edge_in_hse06_ev": 3.56, "below_conduction_edge_in_hse06_ev": 1.26, "above_valence_edge_in_r2scan_ev": 2.76}, {"charges": "0/−1", "above_valence_edge_in_hse06_ev": 3.32, "below_conduction_edge_in_hse06_ev": 1.5, "above_valence_edge_in_r2scan_ev": 2.37, "notes_on_hse06": ["Here neither charge is the lowest anywhere in the gap."]}, {"charges": "−1/−2", "above_valence_edge_in_hse06_ev": 3.39, "below_conduction_edge_in_hse06_ev": 1.42, "above_valence_edge_in_r2scan_ev": 2.62}, {"charges": "−2/−3", "above_valence_edge_in_hse06_ev": 4.37, "below_conduction_edge_in_hse06_ev": 0.44, "above_valence_edge_in_r2scan_ev": 3.58, "notes_on_hse06": ["Here a carrier lies mainly on the film's atoms beyond the defect's first neighbours at charge −3, in a trap that the film has anyway or that the defect made."]}, {"charges": "−3/−4", "above_valence_edge_in_hse06_ev": 4.6, "below_conduction_edge_in_hse06_ev": 0.22, "above_valence_edge_in_r2scan_ev": 3.89, "notes_on_hse06": ["Here a carrier lies mainly on the film's atoms beyond the defect's first neighbours at charge −3 and −4, in a trap that the film has anyway or that the defect made."]}, {"charges": "+4/+2", "above_valence_edge_in_hse06_ev": 2.66, "below_conduction_edge_in_hse06_ev": 2.15, "above_valence_edge_in_r2scan_ev": 1.86}, {"charges": "+1/−1", "above_valence_edge_in_hse06_ev": 3.44, "below_conduction_edge_in_hse06_ev": 1.38, "above_valence_edge_in_r2scan_ev": 2.56}, {"charges": "+1/−2", "above_valence_edge_in_hse06_ev": 3.42, "below_conduction_edge_in_hse06_ev": 1.39, "above_valence_edge_in_r2scan_ev": 2.58}], "vertical_levels": [{"from_charge": "+3", "to_charge": "+4", "above_valence_edge_in_hse06_ev": 1.62, "below_conduction_edge_in_hse06_ev": 3.2}, {"from_charge": "+2", "to_charge": "+1", "above_valence_edge_in_hse06_ev": 4.51, "below_conduction_edge_in_hse06_ev": 0.3}, {"from_charge": "+1", "to_charge": "+2", "above_valence_edge_in_hse06_ev": 1.9, "below_conduction_edge_in_hse06_ev": 2.91}, {"from_charge": "+1", "to_charge": "0", "above_valence_edge_in_hse06_ev": 4.56, "below_conduction_edge_in_hse06_ev": 0.25}, {"from_charge": "0", "to_charge": "+1", "above_valence_edge_in_hse06_ev": 2.4, "below_conduction_edge_in_hse06_ev": 2.41}, {"from_charge": "−1", "to_charge": "0", "above_valence_edge_in_hse06_ev": 2.15, "below_conduction_edge_in_hse06_ev": 2.67}, {"from_charge": "−1", "to_charge": "−2", "above_valence_edge_in_hse06_ev": 4.35, "below_conduction_edge_in_hse06_ev": 0.47}, {"from_charge": "−2", "to_charge": "−1", "above_valence_edge_in_hse06_ev": 2.38, "below_conduction_edge_in_hse06_ev": 2.44}], "u_by_charge_in_hse06_ev": {"+3": -2.15, "+2": 1.72, "+1": 0.25, "0": -0.24, "−1": 0.07}, "gained_by_the_glass_itself_in_hse06_ev": 5.19, "gained_by_the_glass_itself_in_r2scan_ev": 5.51, "states_in_hse06": [{"charge": "+4", "unpaired_electrons": 0, "lowest_of_the_charges_tried_at_fermi_levels": "below 2.66 eV", "correction_included_in_hse06_ev": 1.21, "bonds_of_the_added_C": "O at 1.27, O at 1.27, O at 1.29 Å", "unpaired_electrons_tried_in_either_method": [0], "starts": {"HSE06": 2, "r²SCAN": 24}, "largest_force_ev_per_angstrom": 0.008, "relaxed_positions_of_atoms_that_moved_over_0.15_angstrom": {"La1": [9.87, 5.57, 1.63], "La2": [11.06, 11.61, 8.87], "La3": [6.72, 3.06, 1.11], "La4": [2.11, 3.76, 7.71], "La5": [12.66, 8.48, 2.32], "La6": [3.53, 0.81, 0.88], "La7": [8.15, 2.02, 9.79], "La8": [8.96, 2.29, 4.1], "La9": [7.55, 5.69, 10.69], "La10": [7.98, 8.96, 8.48], "La11": [1.47, 1.01, 10.24], "La12": [5.61, 9.87, 5.49], "La13": [4.24, 3.58, 3.87], "La14": [8.92, 5.22, 7.46], "La15": [11.3, 8.14, 8.31], "La16": [9.2, 8.58, 4.97], "La17": [-0.6, 4.35, 10.28], "La18": [0.8, 1.02, 3.24], "La19": [6.17, 2.63, 6.78], "La20": [7.04, 5.81, 4.32], "La21": [8.64, 12.11, 6.19], "La22": [10.36, 8.22, 11.75], "La23": [1.51, 4.15, 1.19], "La24": [5.52, -0.48, 9.13], "La25": [12.95, 11.17, 11.98], "La26": [4.55, 6.43, 1.4], "La27": [0.66, 10.39, 5.24], "La28": [5.38, 8.79, 11.28], "La29": [4.48, 3.26, 10.4], "La30": [6.52, 12.76, 3.3], "La31": [3.62, 10.22, 2.41], "La32": [2.95, 9.68, 8.29], "La33": [8.47, 11.41, 11.2], "La34": [3.38, 7.1, 4.74], "La35": [10.06, 11.33, 2.26], "La36": [7.12, 8.94, 1.98], "La37": [11.0, 1.9, 7.42], "La38": [-0.41, 4.18, 4.79], "La39": [3.13, 0.35, 6.31], "La40": [2.38, 7.04, -1.44], "La41": [10.44, 1.45, 12.81], "La42": [5.29, 6.38, 7.73], "O43": [1.39, 6.56, 6.56], "O44": [3.34, 8.45, 10.2], "O45": [11.1, 4.25, -0.01], "O46": [10.51, 0.79, 2.56], "O47": [9.48, 6.05, 11.98], "O48": [12.57, 6.97, 4.56], "O49": [8.68, 10.3, 0.66], "O50": [3.65, 2.67, 6.06], "O51": [8.52, 7.18, 3.04], "O52": [8.79, 3.42, 1.97], "O53": [9.39, 6.91, 8.94], "O54": [1.5, 4.06, -2.4], "O55": [1.66, 11.24, 9.62], "O56": [11.13, 2.38, 5.11], "O57": [3.46, 4.58, 12.15], "O59": [9.06, 4.63, 5.03], "O60": [10.82, 1.34, 9.82], "O61": [4.16, 11.36, 7.23], "O62": [9.17, 4.1, 9.6], "O63": [5.86, 1.82, 9.03], "O64": [2.09, -0.78, 1.89], "O65": [-0.12, 3.47, 2.69], "O66": [6.41, 7.46, 9.54], "O67": [11.67, 10.02, 0.86], "O68": [2.24, 9.01, 3.95], "O69": [4.23, 8.28, 6.65], "O70": [7.58, 7.23, 6.29], "O71": [13.85, 14.56, 7.34], "O72": [5.51, 10.44, 1.09], "O73": [6.53, 10.5, 10.14], "O74": [5.85, 4.81, 2.52], "O75": [6.51, 2.51, 4.41], "O76": [8.13, -0.4, 9.42], "O77": [0.32, 5.53, 13.53], "O78": [5.55, 1.19, 1.87], "O79": [6.55, 3.66, 11.41], "O80": [10.53, -0.37, 7.21], "O81": [3.78, 1.08, 11.07], "O82": [12.09, 7.15, 10.36], "O83": [5.89, 0.32, 6.42], "O84": [6.8, 4.66, 8.07], "O85": [0.86, 9.52, 7.45], "O86": [6.23, 7.62, 0.12], "O87": [2.73, 2.35, 2.45], "O88": [8.34, 0.05, 4.39], "O89": [10.36, -0.86, 12.05], "O90": [11.01, 7.04, 6.1], "O91": [9.79, 9.55, 6.97], "O92": [4.96, 5.41, 5.46], "O93": [1.09, 0.53, 12.58], "O94": [2.99, 5.4, 2.95], "O95": [8.5, 1.91, 7.2], "O96": [5.2, 8.01, 3.39], "O97": [7.0, 10.52, 7.11], "O98": [8.02, 1.7, -0.32], "O99": [4.7, 11.48, 4.02], "O100": [2.92, 8.17, 0.86], "O101": [10.97, 9.85, 3.8], "O102": [9.88, 9.59, 9.92], "O103": [11.54, 4.35, 7.38], "O104": [3.7, 5.17, 9.03], "O105": [1.77, 12.24, 4.4], "C106": [12.26, 7.05, 5.79]}}, {"charge": "+3", "unpaired_electrons": 1, "carriers": "on or beside the defect", "correction_included_in_hse06_ev": 0.73, "bonds_of_the_added_C": "O at 1.33, O at 1.33, O at 1.37, La at 2.47 Å", "atoms_with_most_spin": [{"atom": "C106", "spin": 0.45}, {"atom": "La38", "spin": 0.14, "from_the_added_atom_angstrom": 2.5, "bonds": "O at 2.25, O at 2.28, O at 2.34, C at 2.47, O at 2.60, O at 2.72 Å"}, {"atom": "O43", "spin": 0.13, "from_the_added_atom_angstrom": 1.3, "bonds": "C at 1.33, La at 2.62, La at 2.63, La at 2.95 Å"}, {"atom": "O48", "spin": 0.11, "from_the_added_atom_angstrom": 1.3, "bonds": "C at 1.33, La at 2.61, La at 2.62 Å"}], "other_minima": [{"uncorrected_energy_over_this_in_hse06_ev": -0.21, "unpaired_electrons": 1, "carriers": "some trapped elsewhere in the film"}, {"uncorrected_energy_over_this_in_hse06_ev": 1.07, "unpaired_electrons": 1, "carriers": "some trapped elsewhere in the film"}], "unpaired_electrons_tried_in_either_method": [1], "starts": {"HSE06": 4, "r²SCAN": 40}, "largest_force_ev_per_angstrom": 0.039, "relaxed_positions_of_atoms_that_moved_over_0.15_angstrom": {"La1": [9.85, 5.56, 1.57], "La2": [11.06, 11.58, 8.87], "La3": [6.7, 3.06, 1.09], "La4": [2.06, 3.79, 7.67], "La5": [12.65, 8.44, 2.34], "La6": [3.5, 0.83, 0.88], "La7": [8.14, 2.01, 9.79], "La8": [8.9, 2.33, 4.1], "La9": [7.54, 5.7, 10.64], "La10": [7.96, 8.99, 8.42], "La11": [1.59, 0.85, 10.09], "La12": [5.84, 9.53, 5.36], "La13": [4.21, 3.59, 3.88], "La14": [9.02, 5.14, 7.48], "La15": [11.31, 8.09, 8.23], "La16": [9.37, 8.49, 4.9], "La17": [-0.55, 4.26, 10.22], "La18": [0.8, 1.02, 3.28], "La19": [6.15, 2.69, 6.78], "La20": [6.95, 5.89, 4.32], "La21": [8.61, 12.1, 6.21], "La22": [10.39, 8.19, 11.69], "La23": [1.48, 4.12, 1.13], "La24": [5.48, -0.43, 9.19], "La25": [12.9, 11.2, 12.05], "La26": [4.52, 6.44, 1.43], "La27": [0.68, 10.38, 5.23], "La28": [5.38, 8.79, 11.28], "La29": [4.45, 3.27, 10.41], "La30": [6.49, 12.76, 3.34], "La31": [3.64, 10.23, 2.45], "La32": [2.95, 9.71, 8.3], "La33": [8.47, 11.38, 11.19], "La34": [3.2, 7.05, 4.82], "La35": [10.02, 11.31, 2.27], "La36": [7.18, 8.88, 1.91], "La37": [11.0, 1.87, 7.4], "La38": [-0.49, 4.21, 4.72], "La39": [3.18, 0.33, 6.35], "La40": [2.36, 7.05, -1.42], "La41": [10.47, 1.43, 12.76], "La42": [5.23, 6.42, 7.76], "O43": [1.39, 6.46, 6.62], "O44": [3.37, 8.4, 10.16], "O45": [11.07, 4.23, -0.04], "O46": [10.6, 0.7, 2.49], "O47": [9.44, 6.08, 11.95], "O48": [12.4, 7.11, 4.58], "O49": [8.69, 10.27, 0.61], "O50": [3.63, 2.67, 6.05], "O51": [8.58, 7.14, 3.0], "O52": [8.78, 3.39, 1.94], "O53": [9.33, 6.93, 8.87], "O54": [1.56, 3.96, -2.41], "O55": [1.59, 11.13, 9.7], "O56": [11.09, 2.39, 5.09], "O57": [3.44, 4.58, 12.16], "O58": [7.8, 10.03, 3.95], "O59": [8.93, 4.63, 5.05], "O60": [10.88, 1.31, 9.8], "O61": [3.85, 11.75, 7.67], "O62": [9.15, 4.09, 9.63], "O63": [5.87, 1.88, 9.03], "O64": [2.11, -0.75, 1.93], "O65": [-0.15, 3.47, 2.63], "O66": [6.4, 7.5, 9.52], "O67": [11.66, 9.98, 0.85], "O68": [2.27, 9.0, 3.92], "O69": [4.18, 8.32, 6.64], "O70": [7.37, 7.58, 6.09], "O71": [13.81, 14.59, 7.24], "O72": [5.53, 10.4, 1.11], "O73": [6.51, 10.52, 10.15], "O74": [5.82, 4.8, 2.52], "O75": [6.48, 2.51, 4.41], "O76": [8.15, -0.41, 9.39], "O77": [0.32, 5.53, 13.43], "O78": [5.51, 1.2, 1.92], "O79": [6.54, 3.66, 11.41], "O80": [10.5, -0.41, 7.18], "O81": [3.85, 1.05, 11.06], "O82": [12.09, 7.09, 10.3], "O83": [5.84, 0.4, 6.43], "O84": [6.81, 4.76, 8.02], "O85": [0.87, 9.52, 7.43], "O86": [6.2, 7.6, 0.1], "O87": [2.7, 2.37, 2.45], "O88": [8.31, 0.09, 4.37], "O89": [10.34, -0.87, 12.02], "O90": [10.89, 6.84, 6.22], "O91": [9.77, 9.54, 6.91], "O92": [4.89, 5.42, 5.48], "O93": [1.13, 0.55, 12.51], "O94": [2.95, 5.44, 2.98], "O95": [8.48, 1.94, 7.21], "O96": [5.31, 7.91, 3.41], "O97": [6.88, 10.57, 7.1], "O98": [8.0, 1.68, -0.33], "O99": [4.79, 11.34, 4.12], "O100": [2.91, 8.19, 0.86], "O101": [11.01, 9.88, 3.77], "O102": [9.86, 9.58, 9.89], "O103": [11.44, 4.28, 7.55], "O104": [3.69, 5.17, 9.04], "O105": [1.82, 12.22, 4.41], "C106": [12.2, 6.73, 5.84]}}, {"charge": "+2", "unpaired_electrons": 0, "carriers": "on or beside the defect", "lowest_of_the_charges_tried_at_fermi_levels": "above 2.66 eV and below 3.31 eV", "correction_included_in_hse06_ev": 0.33, "bonds_of_the_added_C": "O at 1.28, O at 1.31, La at 2.86, La at 3.22 Å", "other_minima": [{"uncorrected_energy_over_this_in_hse06_ev": 1.26, "unpaired_electrons": 0}], "unpaired_electrons_tried_in_either_method": [0, 2], "starts": {"HSE06": 3, "r²SCAN": 64}, "largest_force_ev_per_angstrom": 0.056, "relaxed_positions_of_atoms_that_moved_over_0.15_angstrom": {"La1": [9.84, 5.56, 1.66], "La2": [11.04, 11.62, 8.93], "La3": [6.69, 3.07, 1.27], "La4": [2.15, 3.72, 7.66], "La5": [12.85, 8.25, 2.14], "La6": [3.57, 0.87, 0.96], "La7": [8.2, 2.02, 9.92], "La8": [8.87, 2.51, 4.4], "La9": [7.57, 5.72, 10.68], "La10": [7.92, 8.95, 8.46], "La11": [1.58, 0.91, 10.2], "La12": [5.73, 9.49, 5.4], "La13": [3.91, 3.8, 4.12], "La14": [9.01, 5.01, 7.48], "La15": [11.23, 8.15, 8.21], "La16": [9.23, 8.5, 4.85], "La17": [-0.55, 4.34, 10.28], "La18": [0.9, 0.95, 3.38], "La19": [6.16, 2.68, 6.86], "La20": [6.9, 5.91, 4.36], "La21": [8.66, 11.87, 6.13], "La22": [10.47, 8.21, 11.71], "La23": [1.44, 4.02, 0.85], "La24": [5.59, -0.45, 9.16], "La25": [12.85, 11.27, 12.21], "La26": [4.55, 6.46, 1.46], "La27": [0.65, 10.28, 5.29], "La28": [5.31, 8.74, 11.3], "La29": [4.54, 3.26, 10.47], "La30": [6.53, 12.83, 3.42], "La31": [3.68, 10.21, 2.48], "La32": [2.92, 9.73, 8.42], "La33": [8.42, 11.36, 11.26], "La34": [2.95, 7.0, 4.96], "La35": [10.03, 11.35, 2.31], "La36": [7.15, 8.95, 1.9], "La37": [11.06, 1.87, 7.39], "La38": [-0.14, 4.35, 4.84], "La39": [3.21, 0.25, 6.43], "La40": [2.29, 6.92, -1.41], "La41": [10.4, 1.42, 12.86], "La42": [5.18, 6.43, 7.81], "O43": [2.0, 4.8, 5.56], "O44": [3.41, 8.22, 10.06], "O45": [10.9, 4.21, 0.02], "O46": [10.89, 0.53, 2.38], "O47": [9.47, 6.16, 11.99], "O48": [11.87, 7.31, 4.28], "O49": [8.73, 10.29, 0.62], "O50": [3.79, 2.53, 6.19], "O51": [8.47, 7.19, 2.96], "O52": [8.81, 3.41, 2.09], "O53": [9.29, 6.91, 8.81], "O54": [1.5, 3.99, -2.1], "O55": [1.62, 11.18, 9.86], "O56": [11.22, 2.51, 5.05], "O57": [3.54, 4.53, 12.2], "O59": [8.96, 4.81, 5.06], "O60": [10.85, 1.33, 9.81], "O61": [3.94, 11.67, 7.68], "O62": [9.14, 4.11, 9.72], "O63": [5.98, 1.87, 9.11], "O64": [2.18, -0.71, 1.97], "O65": [-0.08, 4.13, 2.59], "O66": [6.39, 7.48, 9.55], "O67": [11.72, 9.97, 0.9], "O68": [2.19, 8.95, 3.85], "O69": [4.01, 8.31, 6.7], "O70": [7.24, 7.64, 6.08], "O71": [13.84, 14.55, 7.33], "O72": [5.5, 10.43, 1.07], "O73": [6.53, 10.47, 10.15], "O74": [5.66, 4.76, 2.65], "O75": [6.47, 2.54, 4.48], "O76": [8.16, -0.38, 9.39], "O77": [0.65, 5.64, 12.7], "O78": [5.65, 1.08, 1.88], "O79": [6.6, 3.66, 11.53], "O80": [10.49, -0.39, 7.21], "O81": [3.86, 1.09, 11.14], "O82": [12.09, 7.15, 10.12], "O83": [6.0, 0.36, 6.56], "O84": [6.77, 4.77, 8.07], "O85": [0.83, 9.59, 7.57], "O86": [6.23, 7.63, 0.12], "O87": [2.73, 2.4, 2.55], "O88": [8.36, 0.17, 4.39], "O89": [10.29, -0.85, 12.04], "O90": [10.91, 6.93, 6.15], "O91": [9.68, 9.59, 6.88], "O92": [4.89, 5.53, 5.53], "O93": [1.13, 0.79, 12.6], "O94": [2.8, 5.89, 2.9], "O95": [8.65, 2.38, 7.01], "O96": [5.34, 8.07, 3.36], "O97": [6.88, 10.51, 7.11], "O98": [7.99, 1.69, -0.24], "O99": [4.78, 11.39, 4.15], "O100": [3.03, 8.26, 0.75], "O101": [10.81, 10.06, 3.94], "O102": [9.86, 9.57, 9.88], "O103": [11.47, 4.31, 7.65], "O104": [3.68, 5.07, 9.02], "O105": [1.81, 12.18, 4.5], "C106": [11.89, 7.55, 5.54]}}, {"charge": "+1", "unpaired_electrons": 1, "carriers": "on or beside the defect", "lowest_of_the_charges_tried_at_fermi_levels": "above 3.31 eV and below 3.42 eV", "correction_included_in_hse06_ev": 0.13, "bonds_of_the_added_C": "O at 1.35, O at 1.42, La at 2.84, La at 3.15 Å", "atoms_with_most_spin": [{"atom": "C106", "spin": 0.53}, {"atom": "O48", "spin": 0.13, "from_the_added_atom_angstrom": 1.4, "bonds": "C at 1.35, La at 2.50, La at 2.53, La at 2.85 Å"}, {"atom": "O90", "spin": 0.11, "from_the_added_atom_angstrom": 1.4, "bonds": "C at 1.42, La at 2.39, La at 2.47, La at 2.51, La at 2.79 Å"}], "unpaired_electrons_tried_in_either_method": [1], "starts": {"HSE06": 3, "r²SCAN": 59}, "largest_force_ev_per_angstrom": 0.024, "relaxed_positions_of_atoms_that_moved_over_0.15_angstrom": {"La1": [9.83, 5.56, 1.65], "La2": [11.02, 11.61, 8.92], "La3": [6.68, 3.07, 1.26], "La4": [2.15, 3.69, 7.66], "La5": [12.78, 8.24, 2.18], "La6": [3.56, 0.87, 0.96], "La7": [8.19, 2.03, 9.91], "La8": [8.87, 2.52, 4.39], "La9": [7.57, 5.73, 10.66], "La10": [7.89, 8.94, 8.46], "La11": [1.59, 0.88, 10.18], "La12": [5.73, 9.44, 5.38], "La13": [3.91, 3.78, 4.13], "La14": [9.01, 5.04, 7.46], "La15": [11.21, 8.11, 8.11], "La16": [9.33, 8.47, 4.84], "La17": [-0.55, 4.33, 10.25], "La18": [0.89, 0.95, 3.4], "La19": [6.17, 2.67, 6.85], "La20": [6.88, 5.93, 4.35], "La21": [8.63, 11.83, 6.11], "La22": [10.46, 8.21, 11.65], "La23": [1.42, 4.02, 0.85], "La24": [5.57, -0.45, 9.16], "La25": [12.85, 11.25, 12.2], "La26": [4.52, 6.47, 1.49], "La27": [0.61, 10.24, 5.29], "La28": [5.3, 8.75, 11.31], "La29": [4.52, 3.27, 10.47], "La30": [6.52, 12.81, 3.41], "La31": [3.66, 10.19, 2.49], "La32": [2.9, 9.72, 8.42], "La33": [8.41, 11.36, 11.24], "La34": [2.81, 6.95, 5.01], "La35": [10.01, 11.36, 2.27], "La36": [7.17, 8.94, 1.9], "La37": [11.04, 1.87, 7.37], "La38": [-0.15, 4.42, 4.85], "La39": [3.2, 0.23, 6.43], "La40": [2.26, 6.95, -1.38], "La41": [10.41, 1.42, 12.83], "La42": [5.18, 6.42, 7.78], "O43": [2.03, 4.68, 5.53], "O44": [3.34, 8.3, 10.15], "O45": [10.9, 4.22, 0.01], "O46": [10.88, 0.55, 2.38], "O47": [9.46, 6.16, 11.99], "O48": [11.84, 7.29, 4.29], "O49": [8.72, 10.29, 0.59], "O50": [3.8, 2.49, 6.2], "O51": [8.48, 7.17, 2.95], "O52": [8.8, 3.41, 2.06], "O53": [9.25, 6.91, 8.87], "O54": [1.51, 3.95, -2.11], "O55": [1.59, 11.17, 9.85], "O56": [11.2, 2.53, 5.04], "O57": [3.52, 4.54, 12.2], "O59": [8.88, 4.78, 5.05], "O60": [10.84, 1.32, 9.81], "O61": [3.88, 11.72, 7.75], "O62": [9.13, 4.11, 9.71], "O63": [5.96, 1.88, 9.1], "O64": [2.17, -0.72, 1.98], "O65": [-0.1, 4.13, 2.58], "O66": [6.35, 7.48, 9.55], "O67": [11.7, 9.96, 0.87], "O68": [2.18, 8.93, 3.87], "O69": [3.96, 8.29, 6.7], "O70": [7.21, 7.61, 6.11], "O71": [13.82, 14.54, 7.32], "O72": [5.49, 10.43, 1.1], "O73": [6.5, 10.48, 10.16], "O74": [5.66, 4.76, 2.64], "O75": [6.45, 2.51, 4.47], "O76": [8.12, -0.38, 9.39], "O77": [0.66, 5.65, 12.69], "O78": [5.64, 1.07, 1.86], "O79": [6.59, 3.66, 11.51], "O80": [10.47, -0.39, 7.2], "O81": [3.86, 1.1, 11.15], "O82": [12.08, 7.15, 10.08], "O83": [5.99, 0.35, 6.56], "O84": [6.77, 4.77, 8.06], "O85": [0.8, 9.59, 7.57], "O86": [6.21, 7.63, 0.12], "O87": [2.72, 2.39, 2.54], "O88": [8.35, 0.16, 4.37], "O89": [10.28, -0.86, 12.04], "O90": [10.71, 6.84, 6.16], "O91": [9.63, 9.63, 6.87], "O92": [4.85, 5.52, 5.52], "O93": [1.13, 0.78, 12.58], "O94": [2.79, 5.87, 2.93], "O95": [8.64, 2.38, 7.02], "O96": [5.39, 8.05, 3.34], "O97": [6.81, 10.5, 7.11], "O98": [7.99, 1.69, -0.25], "O99": [4.77, 11.36, 4.16], "O100": [3.0, 8.26, 0.81], "O101": [10.82, 10.06, 3.87], "O102": [9.81, 9.6, 9.87], "O103": [11.48, 4.31, 7.69], "O104": [3.66, 5.08, 9.02], "O105": [1.79, 12.17, 4.5], "C106": [11.77, 7.6, 5.61]}}, {"charge": "0", "unpaired_electrons": 0, "carriers": "on or beside the defect", "bonds_of_the_added_C": "O at 1.42, O at 1.55, La at 2.50, La at 2.81, La at 3.19 Å", "unpaired_electrons_tried_in_either_method": [0, 2], "starts": {"HSE06": 2, "r²SCAN": 63}, "largest_force_ev_per_angstrom": 0.025, "relaxed_positions_of_atoms_that_moved_over_0.15_angstrom": {"La1": [9.9, 5.57, 1.64], "La2": [11.01, 11.57, 8.89], "La3": [6.7, 3.07, 1.22], "La4": [2.18, 3.68, 7.64], "La5": [12.77, 8.25, 2.17], "La6": [3.59, 0.83, 0.93], "La7": [8.21, 2.03, 9.84], "La8": [8.9, 2.52, 4.31], "La9": [7.59, 5.73, 10.65], "La10": [7.91, 8.93, 8.43], "La11": [1.6, 0.86, 10.15], "La12": [5.75, 9.41, 5.36], "La13": [3.95, 3.75, 4.11], "La14": [9.02, 5.04, 7.44], "La15": [11.25, 8.04, 7.96], "La16": [9.44, 8.46, 4.81], "La17": [-0.52, 4.33, 10.22], "La18": [0.89, 1.01, 3.38], "La19": [6.21, 2.65, 6.81], "La20": [6.88, 5.95, 4.33], "La21": [8.64, 11.81, 6.09], "La22": [10.47, 8.21, 11.58], "La23": [1.45, 4.01, 0.84], "La24": [5.58, -0.46, 9.14], "La25": [12.87, 11.26, 12.17], "La26": [4.53, 6.47, 1.49], "La27": [0.62, 10.23, 5.26], "La28": [5.32, 8.74, 11.31], "La29": [4.53, 3.28, 10.44], "La30": [6.55, 12.77, 3.38], "La31": [3.66, 10.18, 2.47], "La32": [2.9, 9.69, 8.39], "La33": [8.41, 11.37, 11.22], "La34": [2.74, 6.9, 5.02], "La35": [10.04, 11.38, 2.22], "La36": [7.2, 8.93, 1.9], "La37": [11.05, 1.85, 7.34], "La38": [-0.11, 4.49, 4.87], "La39": [3.22, 0.21, 6.41], "La40": [2.27, 6.95, -1.4], "La41": [10.42, 1.43, 12.79], "La42": [5.21, 6.41, 7.75], "O43": [2.09, 4.56, 5.45], "O44": [3.35, 8.31, 10.15], "O45": [10.94, 4.22, -0.02], "O46": [10.88, 0.6, 2.37], "O47": [9.48, 6.17, 11.99], "O48": [11.73, 7.26, 4.18], "O49": [8.73, 10.3, 0.57], "O50": [3.84, 2.46, 6.21], "O51": [8.5, 7.15, 2.92], "O52": [8.81, 3.42, 2.02], "O53": [9.27, 6.9, 8.89], "O54": [1.54, 3.93, -2.15], "O55": [1.59, 11.15, 9.81], "O56": [11.19, 2.54, 5.04], "O57": [3.54, 4.55, 12.18], "O59": [8.75, 4.7, 5.07], "O60": [10.85, 1.3, 9.78], "O61": [3.89, 11.69, 7.73], "O62": [9.16, 4.11, 9.71], "O63": [5.96, 1.87, 9.07], "O64": [2.17, -0.72, 1.96], "O65": [-0.07, 4.02, 2.57], "O66": [6.36, 7.48, 9.55], "O67": [11.72, 9.96, 0.81], "O68": [2.18, 8.91, 3.86], "O69": [3.95, 8.27, 6.67], "O70": [7.15, 7.57, 6.15], "O71": [13.84, 14.53, 7.29], "O72": [5.5, 10.43, 1.1], "O73": [6.48, 10.5, 10.16], "O74": [5.67, 4.75, 2.62], "O75": [6.45, 2.45, 4.42], "O76": [8.13, -0.39, 9.36], "O77": [0.67, 5.63, 12.7], "O78": [5.69, 1.04, 1.8], "O79": [6.59, 3.66, 11.49], "O80": [10.49, -0.41, 7.18], "O81": [3.87, 1.09, 11.12], "O82": [12.11, 7.15, 10.05], "O83": [6.02, 0.32, 6.53], "O84": [6.78, 4.75, 8.09], "O85": [0.81, 9.54, 7.53], "O86": [6.23, 7.63, 0.12], "O87": [2.77, 2.36, 2.49], "O88": [8.38, 0.16, 4.34], "O89": [10.3, -0.86, 12.04], "O90": [10.52, 6.75, 6.1], "O91": [9.63, 9.63, 6.87], "O92": [4.86, 5.49, 5.51], "O93": [1.15, 0.75, 12.54], "O94": [2.79, 5.86, 2.92], "O95": [8.65, 2.33, 7.09], "O96": [5.44, 8.04, 3.31], "O97": [6.81, 10.48, 7.1], "O98": [8.01, 1.71, -0.29], "O99": [4.77, 11.35, 4.15], "O100": [3.02, 8.27, 0.8], "O101": [10.87, 10.09, 3.8], "O102": [9.75, 9.64, 9.88], "O103": [11.51, 4.32, 7.69], "O104": [3.66, 5.09, 9.0], "O105": [1.8, 12.2, 4.47], "C106": [11.73, 7.56, 5.56]}}, {"charge": "−1", "unpaired_electrons": 1, "carriers": "on or beside the defect", "correction_included_in_hse06_ev": -0.08, "bonds_of_the_added_C": "O at 1.36, La at 2.52, La at 2.55, La at 2.66 Å", "atoms_with_most_spin": [{"atom": "C106", "spin": 0.6}, {"atom": "O48", "spin": 0.17, "from_the_added_atom_angstrom": 1.4, "bonds": "C at 1.36, La at 2.46, La at 2.51, La at 3.10 Å"}], "other_minima": [{"uncorrected_energy_over_this_in_hse06_ev": 0.29, "unpaired_electrons": 1}, {"uncorrected_energy_over_this_in_hse06_ev": 0.61, "unpaired_electrons": 1, "carriers": "some trapped elsewhere in the film"}], "unpaired_electrons_tried_in_either_method": [1, 3], "starts": {"HSE06": 3, "r²SCAN": 65}, "largest_force_ev_per_angstrom": 0.019, "relaxed_positions_of_atoms_that_moved_over_0.15_angstrom": {"La1": [9.96, 5.45, 1.36], "La2": [10.63, 11.72, 9.0], "La3": [6.59, 3.07, 1.51], "La4": [2.15, 3.67, 7.5], "La5": [12.62, 8.04, 1.97], "La6": [3.66, 0.68, 0.5], "La7": [8.17, 2.29, 10.3], "La8": [9.0, 2.26, 4.09], "La9": [7.31, 5.98, 10.95], "La10": [7.84, 9.0, 8.48], "La11": [1.63, 0.69, 9.79], "La12": [5.87, 9.19, 5.2], "La13": [3.78, 3.92, 4.13], "La14": [8.75, 5.4, 7.63], "La15": [11.28, 8.22, 8.07], "La16": [9.33, 8.42, 4.95], "La17": [-0.52, 4.19, 9.95], "La18": [0.84, 1.34, 3.24], "La19": [6.29, 2.49, 6.49], "La20": [7.14, 5.36, 4.26], "La21": [8.72, 11.83, 5.65], "La22": [10.32, 8.14, 11.53], "La23": [1.8, 4.1, 0.84], "La24": [5.55, -0.31, 9.21], "La25": [13.1, 10.82, 11.61], "La26": [4.4, 6.63, 1.59], "La27": [0.57, 10.59, 5.19], "La28": [4.98, 9.04, 11.61], "La29": [4.67, 3.39, 10.26], "La30": [6.46, 12.35, 3.08], "La31": [3.4, 10.19, 2.58], "La32": [2.99, 9.67, 8.15], "La33": [8.04, 11.73, 11.68], "La34": [2.6, 7.38, 5.05], "La35": [10.31, 11.41, 1.99], "La36": [7.43, 8.86, 1.81], "La37": [10.74, 2.09, 7.36], "La38": [-0.42, 4.74, 5.05], "La39": [3.25, 0.18, 6.24], "La40": [2.28, 7.02, -1.54], "La41": [10.75, 1.34, 12.59], "La42": [5.28, 6.34, 7.77], "O43": [2.03, 5.05, 5.5], "O44": [3.01, 8.7, 10.23], "O45": [9.79, 4.27, -0.62], "O46": [10.72, 0.89, 2.55], "O47": [8.9, 6.64, 12.6], "O48": [10.26, 7.93, 2.66], "O49": [8.73, 10.4, 0.56], "O50": [3.7, 2.45, 5.98], "O51": [7.36, 7.59, 3.78], "O52": [8.4, 4.12, 2.51], "O53": [9.21, 6.66, 9.58], "O54": [1.41, 3.79, -2.34], "O55": [1.23, 10.85, 9.17], "O56": [11.3, 2.75, 5.0], "O57": [3.65, 4.71, 12.01], "O58": [7.58, 10.34, 4.08], "O59": [8.9, 4.41, 5.5], "O60": [10.91, 1.27, 10.01], "O61": [3.74, 11.85, 7.75], "O62": [9.43, 3.5, 8.82], "O63": [6.07, 1.94, 8.92], "O64": [2.72, -1.37, 1.04], "O65": [-0.14, 3.2, 1.71], "O66": [6.17, 7.78, 9.73], "O67": [11.77, 9.87, 0.64], "O68": [1.58, 8.96, 3.66], "O69": [4.14, 8.16, 6.64], "O70": [7.35, 7.42, 6.79], "O71": [13.65, 14.49, 7.01], "O72": [5.68, 10.41, 1.57], "O73": [5.89, 11.1, 10.68], "O74": [5.42, 4.82, 2.69], "O75": [6.54, 2.5, 4.09], "O76": [7.88, -0.23, 10.03], "O77": [0.5, 5.31, 12.44], "O78": [5.82, 0.8, 1.49], "O79": [6.57, 3.59, 11.62], "O80": [10.51, -0.29, 7.31], "O81": [3.91, 1.19, 10.82], "O82": [12.1, 7.11, 9.97], "O83": [5.77, 0.33, 6.19], "O84": [6.7, 4.89, 8.86], "O85": [1.31, 8.79, 6.67], "O86": [5.96, 7.82, 0.26], "O87": [2.88, 2.39, 2.32], "O88": [8.24, 0.04, 3.76], "O89": [10.36, -0.94, 12.16], "O90": [10.39, 6.89, 6.5], "O91": [9.7, 9.71, 6.94], "O92": [5.41, 4.91, 5.79], "O93": [1.35, 0.17, 12.18], "O94": [2.47, 5.61, 2.55], "O95": [8.55, 1.54, 6.31], "O96": [4.3, 8.11, 3.61], "O97": [6.78, 10.53, 7.19], "O98": [8.18, 1.88, 0.19], "O99": [4.64, 11.04, 4.3], "O100": [2.92, 8.21, 0.65], "O101": [10.47, 10.61, 4.22], "O102": [9.94, 9.46, 9.7], "O103": [11.66, 4.49, 7.58], "O104": [3.55, 5.2, 8.95], "O105": [1.98, 12.1, 3.9], "C106": [10.73, 6.92, 3.44]}}, {"charge": "−2", "unpaired_electrons": 0, "carriers": "on or beside the defect", "lowest_of_the_charges_tried_at_fermi_levels": "above 3.42 eV and below 4.37 eV", "correction_included_in_hse06_ev": -0.03, "bonds_of_the_added_C": "O at 1.47, La at 2.39, La at 2.47, La at 2.56, La at 2.57 Å", "unpaired_electrons_tried_in_either_method": [0, 2], "starts": {"HSE06": 1, "r²SCAN": 62}, "largest_force_ev_per_angstrom": 0.023, "relaxed_positions_of_atoms_that_moved_over_0.15_angstrom": {"La1": [9.92, 5.54, 1.43], "La2": [10.63, 11.73, 9.0], "La3": [6.57, 3.07, 1.51], "La4": [2.13, 3.67, 7.51], "La5": [12.54, 8.05, 2.05], "La6": [3.63, 0.69, 0.5], "La7": [8.15, 2.3, 10.31], "La8": [8.99, 2.26, 4.08], "La9": [7.28, 5.99, 10.92], "La10": [7.85, 8.96, 8.45], "La11": [1.61, 0.69, 9.78], "La12": [5.9, 9.17, 5.18], "La13": [3.79, 3.92, 4.15], "La14": [8.74, 5.39, 7.62], "La15": [11.26, 8.21, 8.04], "La16": [9.43, 8.39, 4.85], "La17": [-0.54, 4.17, 9.96], "La18": [0.83, 1.35, 3.25], "La19": [6.29, 2.48, 6.49], "La20": [7.14, 5.38, 4.26], "La21": [8.71, 11.79, 5.65], "La22": [10.31, 8.14, 11.51], "La23": [1.77, 4.14, 0.89], "La24": [5.55, -0.32, 9.19], "La25": [13.09, 10.83, 11.61], "La26": [4.37, 6.64, 1.6], "La27": [0.57, 10.6, 5.18], "La28": [4.96, 9.05, 11.6], "La29": [4.64, 3.39, 10.27], "La30": [6.45, 12.36, 3.08], "La31": [3.41, 10.19, 2.58], "La32": [2.98, 9.66, 8.14], "La33": [8.02, 11.74, 11.68], "La34": [2.58, 7.38, 5.03], "La35": [10.29, 11.42, 1.96], "La36": [7.44, 8.85, 1.78], "La37": [10.72, 2.1, 7.35], "La38": [-0.42, 4.79, 4.99], "La39": [3.25, 0.18, 6.23], "La40": [2.23, 7.03, -1.49], "La41": [10.73, 1.37, 12.6], "La42": [5.25, 6.34, 7.76], "O43": [2.05, 5.06, 5.53], "O44": [2.98, 8.7, 10.23], "O45": [9.79, 4.26, -0.62], "O46": [10.72, 0.89, 2.54], "O47": [8.85, 6.66, 12.52], "O48": [10.18, 7.82, 2.53], "O49": [8.71, 10.4, 0.53], "O50": [3.69, 2.45, 5.99], "O51": [7.36, 7.6, 3.77], "O52": [8.37, 4.12, 2.52], "O53": [9.16, 6.71, 9.54], "O54": [1.4, 3.78, -2.34], "O55": [1.23, 10.86, 9.17], "O56": [11.28, 2.73, 5.0], "O57": [3.63, 4.71, 12.02], "O58": [7.58, 10.36, 4.04], "O59": [8.83, 4.36, 5.52], "O60": [10.9, 1.28, 10.0], "O61": [3.74, 11.83, 7.74], "O62": [9.4, 3.49, 8.82], "O63": [6.06, 1.94, 8.92], "O64": [2.71, -1.36, 1.04], "O65": [-0.14, 3.18, 1.72], "O66": [6.14, 7.8, 9.71], "O67": [11.75, 9.88, 0.64], "O68": [1.61, 9.02, 3.66], "O69": [4.13, 8.17, 6.63], "O70": [7.29, 7.39, 6.79], "O71": [13.64, 14.48, 7.01], "O72": [5.68, 10.42, 1.55], "O73": [5.87, 11.1, 10.67], "O74": [5.41, 4.83, 2.7], "O75": [6.49, 2.48, 4.08], "O76": [7.87, -0.22, 10.04], "O77": [0.51, 5.33, 12.45], "O78": [5.8, 0.81, 1.48], "O79": [6.55, 3.59, 11.62], "O80": [10.5, -0.29, 7.31], "O81": [3.89, 1.19, 10.81], "O82": [12.07, 7.11, 9.97], "O83": [5.76, 0.32, 6.22], "O84": [6.67, 4.89, 8.85], "O85": [1.3, 8.8, 6.67], "O86": [5.93, 7.82, 0.25], "O87": [2.88, 2.4, 2.32], "O88": [8.23, 0.05, 3.72], "O89": [10.35, -0.93, 12.16], "O90": [10.35, 6.86, 6.5], "O91": [9.71, 9.7, 6.89], "O92": [5.39, 4.91, 5.79], "O93": [1.34, 0.17, 12.17], "O94": [2.46, 5.62, 2.6], "O95": [8.53, 1.51, 6.3], "O96": [4.31, 8.11, 3.6], "O97": [6.81, 10.53, 7.17], "O98": [8.17, 1.88, 0.2], "O99": [4.65, 11.04, 4.29], "O100": [2.91, 8.22, 0.66], "O101": [10.5, 10.62, 4.17], "O102": [9.95, 9.46, 9.68], "O103": [11.65, 4.47, 7.62], "O104": [3.52, 5.2, 8.97], "O105": [1.99, 12.11, 3.9], "C106": [10.78, 6.85, 3.46]}}, {"charge": "−3", "unpaired_electrons": 1, "carriers": "some trapped elsewhere in the film", "lowest_of_the_charges_tried_at_fermi_levels": "above 4.37 eV and below 4.60 eV", "correction_included_in_hse06_ev": 0.13, "bonds_of_the_added_C": "O at 1.47, La at 2.39, La at 2.48, La at 2.57, La at 2.57 Å", "atoms_with_most_spin": [{"atom": "La30", "spin": 0.18, "from_the_added_atom_angstrom": 7.0, "bonds": "O at 2.30, O at 2.48, O at 2.49, O at 2.53, O at 2.58, O at 2.87, O at 2.98 Å"}, {"atom": "O87", "spin": 0.12, "from_the_added_atom_angstrom": 5.5, "bonds": "La at 2.38, La at 2.44, La at 2.54, La at 2.54 Å"}, {"atom": "La39", "spin": 0.11, "from_the_added_atom_angstrom": 8.1, "bonds": "O at 2.34, O at 2.42, O at 2.43, O at 2.52, O at 2.54, O at 2.55 Å"}], "unpaired_electrons_tried_in_either_method": [1], "starts": {"HSE06": 2, "r²SCAN": 55}, "largest_force_ev_per_angstrom": 0.013, "relaxed_positions_of_atoms_that_moved_over_0.15_angstrom": {"La1": [9.88, 5.54, 1.43], "La2": [10.63, 11.73, 8.95], "La3": [6.55, 3.03, 1.47], "La4": [2.14, 3.67, 7.52], "La5": [12.5, 8.09, 2.05], "La6": [3.49, 0.79, 0.71], "La7": [8.11, 2.32, 10.26], "La8": [8.96, 2.26, 4.1], "La9": [7.26, 5.94, 10.92], "La10": [7.75, 9.0, 8.56], "La11": [1.64, 0.66, 9.79], "La12": [5.9, 9.12, 5.19], "La13": [3.82, 3.82, 4.15], "La14": [8.74, 5.41, 7.61], "La15": [11.22, 8.23, 8.05], "La16": [9.4, 8.38, 4.87], "La17": [-0.54, 4.16, 9.96], "La18": [0.81, 1.32, 3.28], "La19": [6.27, 2.48, 6.54], "La20": [7.11, 5.33, 4.23], "La21": [8.68, 11.8, 5.62], "La22": [10.3, 8.12, 11.52], "La23": [1.68, 4.23, 0.92], "La24": [5.6, -0.36, 9.05], "La25": [13.1, 10.82, 11.59], "La26": [4.34, 6.65, 1.6], "La27": [0.52, 10.53, 5.2], "La28": [5.02, 9.04, 11.55], "La29": [4.55, 3.33, 10.32], "La30": [6.4, 12.28, 2.99], "La31": [3.41, 10.23, 2.58], "La32": [2.98, 9.63, 8.11], "La33": [8.11, 11.68, 11.55], "La34": [2.59, 7.33, 4.99], "La35": [10.26, 11.43, 1.97], "La36": [7.44, 8.82, 1.78], "La37": [10.74, 2.1, 7.35], "La38": [-0.42, 4.79, 4.98], "La39": [3.24, 0.18, 6.18], "La40": [2.24, 7.06, -1.5], "La41": [10.71, 1.38, 12.58], "La42": [5.26, 6.3, 7.76], "O43": [2.06, 5.0, 5.49], "O44": [3.02, 8.7, 10.2], "O45": [9.77, 4.28, -0.64], "O46": [10.69, 0.9, 2.55], "O47": [8.82, 6.66, 12.52], "O48": [10.13, 7.82, 2.54], "O49": [8.7, 10.4, 0.55], "O50": [3.74, 2.47, 6.1], "O51": [7.35, 7.55, 3.76], "O52": [8.33, 4.08, 2.49], "O53": [9.17, 6.69, 9.56], "O54": [1.41, 3.76, -2.3], "O55": [1.22, 10.83, 9.15], "O56": [11.28, 2.73, 5.0], "O57": [3.58, 4.71, 12.03], "O58": [7.56, 10.32, 4.01], "O59": [8.84, 4.38, 5.49], "O60": [10.95, 1.28, 9.98], "O61": [3.76, 11.81, 7.73], "O62": [9.42, 3.49, 8.81], "O63": [6.0, 1.95, 8.96], "O64": [2.77, -1.39, 0.92], "O65": [-0.22, 3.19, 1.72], "O66": [6.09, 7.65, 9.7], "O67": [11.73, 9.92, 0.64], "O68": [1.63, 9.01, 3.66], "O69": [4.13, 8.13, 6.62], "O70": [7.28, 7.39, 6.83], "O71": [13.65, 14.48, 7.02], "O72": [5.67, 10.39, 1.55], "O73": [6.32, 10.65, 10.29], "O74": [5.37, 4.79, 2.66], "O75": [6.45, 2.51, 4.1], "O76": [7.94, -0.13, 9.91], "O77": [0.41, 5.4, 12.43], "O78": [5.81, 0.72, 1.36], "O79": [6.5, 3.58, 11.63], "O80": [10.49, -0.28, 7.29], "O81": [3.87, 1.12, 10.93], "O82": [12.07, 7.15, 9.98], "O83": [5.75, 0.3, 6.41], "O84": [6.71, 4.83, 8.81], "O85": [1.3, 8.73, 6.67], "O86": [5.91, 7.8, 0.24], "O87": [2.77, 2.56, 2.22], "O88": [8.2, 0.06, 3.77], "O89": [10.29, -0.92, 12.13], "O90": [10.36, 6.86, 6.5], "O91": [9.78, 9.73, 6.9], "O92": [5.39, 4.9, 5.77], "O93": [1.28, 0.12, 12.21], "O94": [2.4, 5.74, 2.61], "O95": [8.52, 1.53, 6.31], "O96": [4.31, 8.1, 3.58], "O97": [6.88, 10.49, 7.09], "O98": [8.15, 1.89, 0.14], "O99": [4.63, 10.97, 4.35], "O100": [2.86, 8.2, 0.63], "O101": [10.46, 10.57, 4.14], "O102": [9.86, 9.49, 9.72], "O103": [11.65, 4.49, 7.62], "O104": [3.52, 5.16, 8.98], "O105": [1.84, 12.07, 3.98], "C106": [10.75, 6.86, 3.46]}}, {"charge": "−4", "unpaired_electrons": 0, "carriers": "some trapped elsewhere in the film", "lowest_of_the_charges_tried_at_fermi_levels": "above 4.60 eV", "correction_included_in_hse06_ev": 0.44, "bonds_of_the_added_C": "O at 1.46, La at 2.38, La at 2.40, La at 2.44, La at 2.48 Å", "trapped_pairs": [{"what": "a pair of electrons", "mainly_on": [{"atom": "La39", "share": 0.22, "from_the_added_atom_angstrom": 8.0, "bonds": "O at 2.38, O at 2.41, O at 2.46, O at 2.53, O at 2.59, O at 3.16 Å"}, {"atom": "La19", "share": 0.1, "from_the_added_atom_angstrom": 7.2, "bonds": "O at 2.37, O at 2.39, O at 2.41, O at 2.46, O at 2.60, O at 2.73 Å"}]}], "unpaired_electrons_tried_in_either_method": [0], "starts": {"HSE06": 1, "r²SCAN": 47}, "largest_force_ev_per_angstrom": 0.03, "relaxed_positions_of_atoms_that_moved_over_0.15_angstrom": {"La1": [10.07, 5.4, 1.59], "La2": [10.63, 11.46, 9.02], "La3": [6.64, 3.01, 1.35], "La4": [1.95, 3.77, 7.62], "La5": [12.65, 8.04, 2.06], "La6": [3.62, 0.61, 0.72], "La7": [8.23, 1.95, 10.22], "La8": [8.93, 2.27, 4.26], "La9": [7.47, 5.66, 10.77], "La11": [1.67, 0.66, 9.94], "La12": [6.11, 8.9, 5.36], "La13": [3.86, 3.66, 3.96], "La14": [8.96, 5.05, 7.58], "La15": [11.64, 7.46, 7.75], "La16": [9.54, 8.09, 4.89], "La17": [-0.58, 4.27, 10.28], "La18": [0.93, 1.41, 3.64], "La19": [6.36, 2.43, 6.77], "La20": [6.9, 5.37, 4.31], "La21": [8.62, 11.71, 5.55], "La22": [10.3, 8.15, 11.57], "La23": [1.61, 3.79, 0.54], "La24": [5.65, -0.58, 9.06], "La25": [13.16, 10.66, 11.61], "La26": [4.41, 6.52, 1.56], "La27": [0.51, 10.32, 5.28], "La28": [5.08, 8.84, 11.47], "La29": [4.6, 3.22, 10.27], "La30": [6.27, 12.64, 3.1], "La31": [3.58, 10.19, 2.47], "La32": [2.98, 9.64, 8.11], "La33": [8.09, 11.43, 11.57], "La34": [2.85, 7.29, 5.04], "La35": [10.3, 11.37, 2.09], "La36": [7.25, 8.97, 1.97], "La37": [11.01, 1.57, 7.23], "La38": [0.12, 4.7, 4.59], "La39": [3.1, 0.26, 6.38], "La40": [2.28, 6.92, -1.44], "La41": [10.76, 1.1, 12.89], "La42": [5.24, 6.2, 7.78], "O43": [1.54, 5.77, 6.29], "O44": [3.05, 8.6, 10.19], "O45": [10.94, 3.95, -0.08], "O46": [10.75, 0.87, 2.76], "O47": [9.38, 6.07, 12.05], "O48": [10.25, 7.77, 2.45], "O49": [8.75, 10.29, 0.75], "O50": [2.0, 2.93, 5.12], "O51": [7.53, 7.5, 3.79], "O52": [8.39, 3.97, 2.61], "O53": [9.25, 6.78, 9.19], "O54": [1.52, 3.76, -2.11], "O55": [1.26, 10.86, 9.22], "O56": [10.92, 2.84, 5.2], "O57": [3.66, 4.55, 12.1], "O58": [7.12, 10.43, 3.95], "O59": [7.96, 3.99, 5.73], "O60": [10.65, 1.11, 9.73], "O61": [3.78, 11.87, 7.86], "O62": [9.08, 4.02, 9.76], "O63": [6.14, 1.68, 9.05], "O64": [2.7, -1.52, 0.96], "O65": [0.11, 3.38, 2.42], "O66": [6.23, 7.46, 9.68], "O67": [11.78, 9.85, 0.71], "O68": [1.77, 9.07, 3.62], "O69": [4.31, 8.22, 6.73], "O70": [7.29, 7.15, 6.63], "O71": [13.71, 14.53, 7.25], "O72": [5.64, 10.44, 1.32], "O73": [6.03, 10.78, 10.48], "O74": [5.51, 4.73, 2.51], "O75": [6.0, 2.36, 4.2], "O76": [7.92, -0.42, 9.99], "O77": [0.78, 5.33, 12.52], "O78": [5.88, 0.78, 1.42], "O79": [6.63, 3.46, 11.55], "O80": [10.3, -0.67, 7.37], "O81": [3.81, 1.17, 11.07], "O82": [12.07, 7.18, 10.1], "O83": [5.56, 0.22, 6.35], "O84": [6.58, 4.53, 8.51], "O85": [1.42, 8.68, 6.71], "O86": [6.14, 7.64, 0.3], "O87": [2.93, 2.4, 2.07], "O88": [8.22, 0.06, 3.93], "O89": [10.42, -1.1, 12.25], "O90": [10.34, 6.31, 6.19], "O91": [10.07, 9.08, 7.12], "O92": [4.82, 5.33, 5.49], "O93": [1.29, 0.14, 12.28], "O94": [2.61, 5.79, 3.14], "O95": [8.48, 1.38, 6.58], "O96": [4.67, 8.28, 3.46], "O97": [7.12, 10.37, 7.02], "O98": [8.26, 1.77, 0.1], "O99": [3.88, 12.42, 3.28], "O100": [3.02, 8.14, 0.61], "O101": [10.31, 10.4, 4.22], "O102": [9.29, 9.64, 10.19], "O103": [11.44, 4.44, 8.07], "O104": [3.5, 5.13, 9.05], "O105": [1.16, 12.51, 4.85], "C106": [10.91, 6.85, 3.37]}}], "notes_on_the_results": {"caution": ["This cell began to crystallise in the search, at one charge or more, by the strength of its Bragg reflections. So its levels and bonds needn't be an amorphous film's, and its searched states are given no formation energy."]}}